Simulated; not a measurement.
{"material": "amorphous Fe₆₄Si₁₉Zr₁₇", "nominal_atomic_percent": {"Fe": 64.0, "Si": 19.0, "Zr": 17.0}, "how_its_cells_were_made": "The learned potential PET-OMat-S 1.0 cooled 4 melts of about 100 atoms (starting temperature 1900 to 2000 K) at 21 to 22 K/ps, with its pressure corrected to DFT's, to 45% of their starting temperature, and then to 300 K in a few ps. VASP, in r²SCAN at one k-point, with collinear spin from a ferromagnetic start, then relaxed each glass's atoms and volume at 0 K. So fast a quench leaves more disorder than a real glass has, and the composition may really crystallise or unmix.", "cell": "Number 4 of 4. One cell's values scatter about the glass's.", "atoms_in_the_cell": {"Fe": 64, "Si": 19, "Zr": 17}, "structure": {"method": "A learned potential's quench, relaxed in r²SCAN by VASP.", "cubic_cell_side_angstrom": 11.11, "positions_angstrom": {"Fe": [[8.63, 2.5, 5.17], [9.85, 6.47, 8.31], [4.94, 6.58, 0.78], [6.67, 2.47, 6.59], [2.07, 0.15, 10.66], [7.76, 10.23, 3.25], [0.95, 0.26, 8.21], [5.97, 2.06, 0.8], [8.2, 0.6, 7.07], [0.41, 2.15, 9.88], [7.13, 7.02, 0.36], [2.5, 5.92, 4.1], [3.09, 3.25, 3.62], [5.29, 7.91, 9.26], [5.72, 9.0, 4.39], [2.03, 9.51, 6.82], [4.79, 8.64, 6.78], [1.18, 6.97, 10.14], [9.54, 0.19, 2.04], [5.92, 9.07, 1.89], [5.93, 5.71, 9.74], [4.09, 4.19, 8.67], [0.96, 4.13, 2.98], [2.0, 4.11, 10.16], [6.25, 9.39, 10.68], [4.61, 5.04, 2.94], [8.49, 2.87, 8.28], [1.98, 3.62, 7.5], [6.91, 0.84, 4.73], [9.49, 3.92, 2.46], [0.99, 7.82, 5.3], [10.65, 4.24, 9.05], [5.14, 6.64, 5.04], [3.27, 8.36, 4.85], [5.8, 11.09, 6.72], [4.6, 0.0, 0.53], [5.58, 0.36, 2.75], [7.65, 9.66, 5.76], [7.83, 1.88, 2.7], [8.54, 10.13, 10.03], [0.54, 8.53, 0.81], [4.35, 2.02, 10.19], [4.58, 2.05, 7.67], [1.66, 10.6, 1.89], [8.5, 6.2, 2.35], [10.82, 10.58, 10.59], [0.32, 5.42, 6.35], [9.01, 4.72, 6.8], [0.63, 7.64, 7.66], [2.69, 6.51, 6.43], [4.08, 7.44, 2.83], [9.29, 0.32, 4.89], [1.86, 10.22, 4.3], [4.73, 1.59, 5.19], [4.4, 4.23, 0.08], [3.31, 0.89, 3.47], [6.41, 3.37, 9.71], [2.45, 1.46, 6.25], [8.02, 7.84, 4.16], [6.48, 4.55, 7.52], [2.99, 7.83, 8.43], [6.86, 9.52, 8.18], [7.97, 7.77, 9.48], [0.29, 3.63, 0.77]], "Si": [[1.54, 5.62, 8.37], [7.27, 0.02, 0.95], [3.84, 10.57, 5.58], [8.2, 5.07, 9.31], [0.4, 11.06, 5.88], [1.38, 9.33, 9.32], [1.55, 3.67, 5.25], [5.43, 2.77, 3.14], [1.75, 8.19, 2.89], [3.51, 6.18, 10.05], [9.69, 0.86, 8.97], [0.26, 1.2, 0.96], [3.8, 9.81, 2.79], [10.26, 4.05, 4.74], [4.76, 6.29, 7.55], [10.25, 8.27, 9.93], [9.82, 7.19, 5.92], [6.32, 6.82, 2.83], [2.51, 1.87, 8.87]], "Zr": [[7.35, 4.73, 4.45], [10.79, 2.35, 6.92], [10.01, 5.83, 0.19], [6.92, 4.47, 1.25], [0.29, 1.62, 3.68], [7.29, 7.12, 6.98], [8.8, 8.74, 1.23], [8.94, 2.32, 0.05], [10.76, 6.36, 3.36], [2.75, 2.32, 1.24], [3.94, 10.52, 8.71], [10.4, 9.34, 3.92], [2.24, 5.76, 1.36], [6.7, 0.84, 9.37], [9.88, 9.6, 7.52], [3.29, 8.7, 0.24], [4.3, 4.14, 5.76]]}}, "density": {"method": "The volume that VASP's r²SCAN gave after the learned potential's quench.", "known_error": "Against 31 measured amorphous metals it was 3% high on average, and its root-mean-square error in a change was 9%.", "g_per_cm3": 6.85}}